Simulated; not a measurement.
{"formula": "LaCmS3", "space_group": "Pnma", "property": "relaxed structure and formation energy", "method": {"name": "r²SCAN", "program": "dft", "known_error": "On compounds of Pa to Cm in our tests, with or without rVV10, it missed over 50 measured formation enthalpies by 0.07 to 0.08 eV per atom and 147 volumes by 2.2% on average."}, "notes": ["DFT took every step of the relaxation. No distortion of lower symmetry was looked for, except any that an order of spins or orbitals brings, so the crystal may be unstable against one.", "The values with spin–orbit coupling rest on a further run, with no atom moved and the spins started along c. All the others leave it out. With Pa to Cm we haven't tested the coupling's effect on the formation energy against measurement, and it can differ much between functionals and between programs.", "The hull is built from a list of measured and predicted phases of these elements, in the same method. Most of those were relaxed by a learned potential and then loosely by DFT, which in a few left the potential's cell as it was.", "In our tests the cohesive energies of Th to Cm missed by up to 1 eV per atom.", "The density takes Cm's mass number as 247.", "A label such as S1 counts that element's sites, in the structure's order.", "Nearly all the compounds of Cm from which the hull is built are copies of like elements' compounds, so a missing competing phase is likelier than usual.", "Curium has no stable isotope, so this crystal is radioactive.", "Its gap is called direct or indirect in the zone of the magnetic cell, which is twice as large as the crystal's primitive cell and folds its bands.", "The gap in r²SCAN is typically 20 to 30% too narrow, by our tests.", "r²SCAN can choose the wrong magnetic order, or give one to a crystal that really has none."], "structure": {"cell": {"a": 7.527, "b": 4.098, "c": 15.645}, "sites": [["La", "4c", 0.1437, 0.25, 0.2015], ["Cm", "4c", 0.2674, 0.25, 0.9559], ["S", "4c", 0.0126, 0.25, 0.3945], ["S", "4c", 0.1495, 0.25, 0.7829], ["S", "4c", 0.3728, 0.25, 0.5629]], "relaxed_in": "r²SCAN", "before_relaxation": {"source": "a guess, made by putting other elements into another crystal's structure, with its cell estimated from like compounds, by learned potentials and a fit to DFT's volumes", "space_group": "Pnma", "cell": {"a": 7.533, "b": 4.082, "c": 15.678}, "sites": [["La", "4c", 0.1442, 0.25, 0.2023], ["Cm", "4c", 0.2668, 0.25, 0.956], ["S", "4c", 0.0121, 0.25, 0.3939], ["S", "4c", 0.1486, 0.25, 0.7825], ["S", "4c", 0.3737, 0.25, 0.5639]]}}, "values": {"formation_energy_eV_per_atom": -2.403, "energy_above_hull_meV_per_atom": 0, "cohesive_energy_eV_per_atom": 5.72, "band_gap_eV": 1.2, "gap_is_direct": false, "least_direct_gap_eV": 1.24, "density_g_per_cm3": 6.64, "volume_Å3_per_atom": 24.13, "magnetic_order": "antiferromagnetic", "kind_of_order_is_decided_in_this_method": true, "net_moment_μB_per_formula_unit": 0.0, "formation_energy_with_spin_orbit_eV_per_atom": -2.391, "band_gap_with_spin_orbit_eV": 1.13, "dimensions_of_bonding": 3, "is_polar": false, "nearest_neighbours_Å": {"Cm–S": 2.8, "La–S": 2.87}, "neighbours": {"La": "8 S at 2.87 to 3.18 Å", "Cm": "7 S (2 at 2.80, 3 at 2.85 and 2 at 2.98 Å)", "S1": "3 Cm (2 at 2.80 and 1 at 2.98 Å) and 2 La at 3.16 and 3.18 Å", "S2": "1 Cm at 2.85 Å and 4 La (2 at 2.87 and 2 at 3.02 Å)", "S3": "3 Cm (2 at 2.85 and 1 at 2.98 Å) and 2 La at 2.99 Å"}, "shortest_distances_of_other_pairs_Å": {"La–Cm": 3.95}, "lowest_mixture_of_other_formulas": [{"formula": "Cm2S3", "space_group": "Pnma", "share_of_atoms": 0.5, "formation_energy_eV_per_atom": -2.266, "structure_is_by_analogy": true}, {"formula": "La2S3", "space_group": "Pnma", "share_of_atoms": 0.5, "formation_energy_eV_per_atom": -2.517, "structure_is_from": "the Materials Project"}], "energy_above_that_mixture_meV_per_atom": -11}, "notes_on_the_results": {"notes": ["Through its 8 S, La shares faces with 4 La and 1 Cm, edges with 4 Cm, and corners with 4 La and 5 Cm. Through its 7 S, Cm shares a face with 1 La, edges with 4 La and 6 Cm, and corners with 5 La.", "The formation energy is relative to double hcp La, antiferromagnetic distorted double hcp Cm and orthorhombic S₈.", "Another structure of this formula, one built by analogy with a form of LaYS₃, in space group P2_1/m, lies 8 meV per atom above the crystal.", "The relaxed crystal is itself among the listed phases, one built by analogy with a form of LaSmS₃."]}, "run_times": {"relaxation_and_ground_state": ["r²SCAN single point, 4 runs (20 atoms, spin-polarised): from 94 s (24 k-points) to 3.5 min (40 k-points, light settings) on 4 vCPUs (Intel Xeon), summing to 11 min.", "r²SCAN single point, 12 runs (spin-polarised): from 31 s (20 atoms, 48 k-points, light settings) to 1.8 min (40 atoms, 48 k-points) on 16 vCPUs, summing to 11 min.", "r²SCAN relaxation (20 atoms, 40 k-points, spin-polarised, 5 steps): 2.4 min on 16 vCPUs (Intel Xeon).", "r²SCAN single point with band energies, 3 runs (40 atoms, spin-polarised): from 99 s (12 k-points, bands at 13 k-points) to 6.4 min (48 k-points, bands at 115 k-points) on 16 vCPUs (Intel Xeon), summing to 12 min.", "r²SCAN+SOC single point with band energies (40 atoms, 12 k-points, bands at 13 k-points): 19 min on 16 vCPUs (AMD EPYC).", "Together these used 13 vCPU-hours."]}}